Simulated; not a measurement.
{"formula": "LiMoP2O7", "space_group": "P2_1", "property": "orbital make-up of the electronic states", "method": {"name": "r²SCAN+U (U = 2.7 eV on Mo), with Löwdin's projections of the states", "program": "our DFT code", "known_error": "In our tests on eleven compounds of Cr to Ni, VASP's U, which acts on other orbitals than our DFT code's, gave the d states 1 to 9 points more of the valence edge, in one made the lowest empty state another band's, and moved the d states' centre up by up to 0.4 eV and the anion's p down by up to 0.6 in the five where those were compared, while another choice of orbitals often changes a share by 10 to 60% of itself."}, "notes": ["Our DFT code projects the states on free atoms' orbitals, made orthogonal by Löwdin's method, and our own script averages over energy, so counts and shares are approximate.", "A shell's centre is the mean energy of the middle 80% of its filled states, over all its element's atoms, and its marks are the means around their 10% and 90% points. Its count includes its share of the bonds, so a formally empty shell has one too.", "What a shell has below the lowest energy that is counted, as in the 2s bands of N, O and F, is left out, so its count can be short.", "Energies are from the valence-band top, and states are counted down to −12 eV. A shell may have gaps between its marks, so its centre is a mean and needn't be a level. Weight in a distant band can pull a mark far out, and the centre too.", "The U lowers the filled states of the shell that it acts on and raises the empty ones, so these figures depend on its size.", "The shares of the highest filled and the lowest empty state are means over any states that are degenerate with them. Those within 0.3 eV can differ, since a flatter band nearby can outweigh that state.", "The rest of the states lies in shells that aren't named, such as most elements' outer s, or in no orbital, as between the atoms. Most metals' empty p shells aren't projected on, so their neighbours' counts and shares take in part of that weight.", "The remaining notes are on the crystal's structure and ground state.", "The gap in r²SCAN+U may be too narrow, but a U on Mo or W can also open a gap in a crystal that is really a metal.", "r²SCAN+U can choose the wrong magnetic order, or give one to a crystal that really has none."], "caution": "The crystal's structure or ground state is in some doubt; see the notes after the results.", "structure": {"cell": {"a": 4.908, "b": 8.441, "c": 7.082, "beta": 109.04}, "sites": [["Li", "2a", 0.1858, 0, 0.1679], ["Mo", "2a", 0.2105, 0.6446, 0.225], ["P", "2a", 0.2074, 0.9315, 0.5795], ["P", "2a", 0.406, 0.3229, 0.034], ["O", "2a", 0.0582, 0.4617, 0.3636], ["O", "2a", 0.1388, 0.8487, 0.379], ["O", "2a", 0.2099, 0.1784, 0.9943], ["O", "2a", 0.237, 0.4773, 0.0093], ["O", "2a", 0.3808, 0.0811, 0.5831], ["O", "2a", 0.391, 0.826, 0.0883], ["O", "2a", 0.4054, 0.8046, 0.7361]], "relaxed_in": "r²SCAN+U (U = 2.7 eV on Mo)", "starting_structure": "a measured one from the Crystallography Open Database"}, "values": {"filled_shells": {"Mo 4d": {"electrons_per_atom": 4.0, "centre_eV": -2.64, "lower_mark_eV": -7.1, "upper_mark_eV": -0.2}, "P 3p": {"electrons_per_atom": 1.1, "centre_eV": -6.73, "lower_mark_eV": -10.0, "upper_mark_eV": -3.7}, "O 2p": {"electrons_per_atom": 5.0, "centre_eV": -4.4, "lower_mark_eV": -8.0, "upper_mark_eV": -2.1}}, "shares_within_0.3_eV_of_the_valence_band_top_percent": {"Mo 4d": 55, "O 2p": 41, "P 3p": 1, "the rest": 3}, "shares_within_0.3_eV_of_the_conduction_band_bottom_percent": {"Mo 4d": 75, "O 2p": 8, "P 3p": 4, "the rest": 13}, "shares_of_the_highest_filled_state_percent": {"Mo 4d": 51, "O 2p": 47, "the rest": 2}, "shares_of_the_lowest_empty_state_percent": {"Mo 4d": 66, "O 2p": 8, "P 3p": 7, "the rest": 20}, "other_spins_edge_below_the_valence_band_top_eV": 1.55, "other_spins_edge_above_the_conduction_band_bottom_eV": 0.07, "top_and_bottom_have_opposite_spins": false}, "ground_state": {"method": "r²SCAN+U", "program": "our DFT code", "energy_above_hull_meV_per_atom": 0, "magnetic_order": "ferromagnetic", "kind_of_order_is_decided_in_this_method": false}, "notes_on_the_results": {"notes": ["The remaining notes are on the crystal's structure and ground state.", "The magnetic order is undecided, since the lowest states are too close to rank with confidence.", "The gap depends on the order: in r²SCAN+U and on the same k-points, another state, with opposed spins and no net moment, has a gap that is 0.19 eV wider."]}, "run_times": {"this_property": ["Our DFT code, r²SCAN+U single point with density of states (22 atoms, 72 k-points, 756-point k-mesh for the density of states, spin-polarised): 2.5 min on 16 vCPUs (AMD EPYC)."]}}